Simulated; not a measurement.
{"formula": "HgGa2Se4", "space_group": "I-4", "property": "relaxed structure and ground state", "method": {"name": "r²SCAN", "program": "ABINIT 10.8.3", "in_general": "The crystal is relaxed with density functional theory in ABINIT, a plane-wave PAW code, using r²SCAN, a meta-GGA functional, with spin. DFT starts from a learned potential's guess (PET-MAD or PET-OMat) where that lies near the starting structure, and from the starting structure too where the guess goes far. A few collinear magnetic orders are tried wherever a moment survives, and the relaxation keeps the starting symmetry unless such an order lowers it. All this is at 0 K, for perfectly ordered crystals, without zero-point energy, spin–orbit coupling, a Hubbard U or long-range dispersion forces. ABINIT's PAW files are the JTH set, which was made with PBE."}, "values": {"volume_Å3_per_atom": 26.13, "density_g_per_cm3": 5.96, "formation_energy_eV_per_atom": -0.605, "band_gap_eV": 1.39, "least_direct_gap_eV": 1.39, "magnetic_order": "none"}, "structure": {"cell": {"a": 5.807, "c": 10.845}, "sites": [["Hg", "2a", 0, 0, 0], ["Ga", "2b", 0, 0, 0.5], ["Ga", "2c", 0, 0.5, 0.25], ["Se", "8g", 0.2252, 0.2364, 0.6389]], "relaxed_in": "r²SCAN", "starting_structure": "a calculated one from the Materials Project", "before_relaxation": {"space_group": "I-4", "cell": {"a": 5.803, "c": 10.873}, "sites": [["Hg", "2a", 0, 0, 0], ["Ga", "2b", 0, 0, 0.5], ["Ga", "2c", 0, 0.5, 0.25], ["Se", "8g", 0.225, 0.237, 0.6388]]}}, "notes_on_the_results": {"notes": ["Relaxed HgGa₂Se₄: space group I-4, 7 atoms in the primitive cell, 26.13 Å³ per atom, 5.96 g/cm³", "Neighbours: Hg has 4 Se at 2.68 Å [HgSe₄ tetrahedron]. Ga1 has 4 Se at 2.42 Å [GaSe₄ tetrahedron, angles 103 to 113°]. Ga2 has 4 Se at 2.43 Å [GaSe₄ tetrahedron, angles 104 to 120°]. Se has 2 Ga at 2.42 and 2.43 Å (110° apart) and 1 Hg at 2.68 Å. The shortest Hg–Ga distance is 3.97 Å and Ga–Ga 3.97 Å.", "Formation energy: −0.605 eV per atom, from solid Hg (space group R-3m), α-Ga (space group Cmce) and trigonal Se (space group P3_121).", "Magnetism: no moments survive from a start with parallel spins.", "Band gap (r²SCAN): 1.39 eV, direct, at Γ."]}, "run_times": {"this_calculation": ["ABINIT, r²SCAN single point, 2 runs (7 atoms): 1.8 min (32 k-points, spin-polarised, light settings) and 1.9 min (5×5×5 k-mesh) on 16 vCPUs (Intel Xeon).", "The learned potential PET-OMat, finite-difference Hessian to precondition DFT's relaxation (7 atoms): 12 s on 4 vCPUs (AMD EPYC).", "ABINIT, r²SCAN relaxation (7 atoms, 32 k-points, 3 steps): 3.5 min on 16 vCPUs (Intel Xeon).", "ABINIT, r²SCAN single point with band energies (7 atoms, 4×4×4 k-mesh, bands at 65 k-points): 2.1 min on 16 vCPUs (Intel Xeon).", "Together these used 2.5 vCPU-hours."]}}